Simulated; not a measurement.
{"formula": "La2Cu3Ga4Ge", "space_group": "P-4m2", "property": "optical response and colour of a metal", "method": {"name": "r²SCAN", "program": "dft", "known_error": "In our tests on 21 metals, its reflectance near 633 nm missed the measured one by 4 percentage points in the median, but by 19 to 28 in copper, TiN and AuAl₂, and in an earlier test by 38 in VN."}, "notes": ["The spectrum is that of independent particles, without local fields or spin–orbit coupling. The free electrons' damping isn't calculated, but taken as 0.1 eV. The transitions between bands are smeared by 0.1 eV, and their lifetimes, which would smooth peaks and dips, are left out.", "A reflectance is a flat surface's at normal incidence, and the colour is that of its mirror reflection in daylight. They and ε are means over polarisations. The film is free-standing and has that mean ε, and the sunlight is AM1.5G. The sphere is far smaller than the wavelength, and a value for a range is a mean over photon energy.", "r²SCAN puts the filled d bands of Cu too high, so any transitions from them begin too low, in a true metal by some tenths of an eV. r²SCAN misplaces the f levels of La, so the transitions from or to them are unreliable.", "The lowest plasmon is taken as the first energy at which ε₁ rises through zero with an ε₂ under 2, or under 5 if that zero is sharp. The strongest peak of energy loss can lie far higher. Over 8 eV ε₁ often grazes zero, so the plasmon can be many eV wide, and another zero could have counted. Its energy hasn't been tested against measurement."], "structure": {"cell": {"a": 4.261, "c": 10.282}, "sites": [["La", "2g", 0, 0.5, 0.2533], ["Cu", "1a", 0, 0, 0], ["Cu", "2g", 0, 0.5, 0.6251], ["Ga", "1c", 0.5, 0.5, 0.5], ["Ga", "1d", 0, 0, 0.5], ["Ga", "2g", 0, 0.5, 0.86], ["Ge", "1b", 0.5, 0.5, 0]], "relaxed_in": "r²SCAN", "starting_structure": "a calculated one from the Alexandria database"}, "values": {"unscreened_plasma_energy_of_free_electrons_eV": 4.58, "least_unscreened_plasma_energy_over_polarisations_eV": 3.14, "polarisation_of_plasmon_and_onset": "across c", "lowest_plasmon_eV": 13.49, "interband_onset_eV": null, "reflectance_percent": {"450 nm": 54, "550 nm": 55, "633 nm": 58, "650 nm": 58}, "permittivity_at_633_nm": {"ε1": -3.8, "ε2": 22}, "interband_ε2": {"0.5 eV": 64, "0.75 eV": 42, "1 eV": 28, "1.25 eV": 21, "1.5 eV": 24, "2 eV": 21, "3 eV": 13, "5 eV": 8.8}, "plasmonic_quality_−ε1/ε2_at_633_nm": 0.17, "colour_CIELAB": {"L*": 79, "a*": 2, "b*": 2, "C*": 3}, "sunlight_absorbed_by_an_opaque_piece_percent": 40, "daylight_through_a_10_nm_film_percent": 23, "width_of_hyperbolic_range_eV": 0.0, "absorption_of_a_small_sphere_in_water_um2_per_um3": {"400 to 700 nm": 15, "700 to 1350 nm": 5.6}, "mean_interband_ε2_from_800_to_2500_nm": 33}, "ground_state": {"method": "r²SCAN", "program": "dft", "energy_above_hull_meV_per_atom": 64, "magnetic_order": "none"}, "notes_on_the_results": {"notes": ["The free electrons' plasma energy is 4.58 eV (5.2 across c and 3.1 along c). The plasmon is given for light polarised across c, where the crystal conducts best. That polarisation's ε₁ first rises through zero at 1.30 eV, but with an ε₂ of 25 that is too damped to count as a plasmon. The lowest zero that is sharp, or has little loss, is the plasmon at 13.49 eV.", "For light polarised across c, the ε₂ of the transitions between bands is already over 1 at 0.3 eV, the lowest energy that is looked at, so no onset is given. A clear window, in which it stays under 1 just above the plasmon, is looked for only where the plasmon lies under 5 eV.", "At 633 nm, depending on the polarisation, it reflects 61% across c and 52% along c, a contrast of 9 points.", "The absorption of a small sphere of it in water has no strong, clear peak between 0.5 and 5 eV, but rises to 59 μm² per μm³ by 5 eV. The sphere's plasmon needs ε₁ near −3.5 and a small ε₂.", "From 2.08 eV to 3.64 eV, ε₁ is negative for one polarisation and positive for another, and that is the widest of several such stretches. But to count as hyperbolic it has to be larger in size than ε₂ in both, and no such range is 0.05 eV wide. Within that stretch it comes nearest at 3.36 eV, where ε is −3.4 + 11i across c and 1.6 + 13i along c."]}, "run_times": {"this_property": ["r²SCAN single point with independent-particle optics (10 atoms, 294 k-points, 147-point k-mesh for the optics, 153 bands, k·p interpolation between the k-points): 1.8 min on 4 vCPUs (AMD EPYC)."]}}